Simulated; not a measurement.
{"formula": "Bi2NbO5F", "space_group": "Pca2_1", "property": "refractive index and optical absorption", "method": {"name": "r²SCAN by independent particles, moved to HSE06's gap, without excitons, local fields, phonons or spin–orbit coupling", "program": "dft", "known_error": "In our tests on 54 crystals with direct gaps over 1.2 eV, it missed the refractive index measured below the gap by 3% on average, while Abbe numbers were about a quarter too high, and absorption near the edge was often only half the measured."}, "notes": ["If p, d or f levels of Bi form a band edge, spin–orbit coupling mixes them, which can brighten a weak or forbidden transition, though not one that parity forbids, and can shrink the spread between polarisations.", "The onsets share the error of HSE06's gap. In our tests on 25 oxides of early transition metals to which it gave 2 to 4 eV, HSE06 missed the measured gap, mostly an edge of absorption, by 0.4 eV on average, and was usually too wide.", "The remaining notes are on the crystal's structure and ground state.", "With spin–orbit coupling a gap in r²SCAN is usually too narrow, so it needn't be nearer the real one than the gap without."], "caution": "Some of these results are doubtful; see the notes after them.", "values": {"refractive_index_at_long_wavelengths": 2.27, "electronic_permittivity": 5.17, "refractive_index_at_589_nm": 2.35, "refractive_index_at_589_nm_by_polarisation": {"along a": 2.4, "along b": 2.26, "along c": 2.38}, "birefringence_at_long_wavelengths": 0.127, "birefringence_at_589_nm": 0.144, "abbe_number": 24, "onset_of_direct_absorption_at_1_per_μm_eV": 4.31, "onset_above_band_gap_eV": 0.67, "onset_of_direct_absorption_at_10_per_μm_eV": 4.69, "direct_absorption_at_589_nm_per_μm": 0, "efficiency_of_an_ideal_solar_cell_0.5_μm_thick_by_direct_absorption_percent": 0.1}, "structure": {"cell": {"a": 5.422, "b": 16.678, "c": 5.421}, "sites": [["Bi", "4a", 0.0035, 0.0757, 0], ["Bi", "4a", 0.0241, 0.5769, 0.463], ["Nb", "4a", 0.0099, 0.7495, 0.0049], ["O", "4a", 0.0726, 0.6399, 0.0295], ["O", "4a", 0.2129, 0.7818, 0.3066], ["O", "4a", 0.219, 0.2495, 0.2388], ["O", "4a", 0.2397, 0.5005, 0.733], ["O", "4a", 0.2486, 0.9963, 0.7582], ["F", "4a", 0.0476, 0.1205, 0.5166]], "relaxed_in": "r²SCAN", "starting_structure": "a calculated one from the Alexandria database"}, "ground_state": {"method": "r²SCAN", "program": "dft", "energy_above_hull_meV_per_atom": 0, "magnetic_order": "none"}, "notes_on_the_results": {"notes": ["Every transition is moved up by 0.93 eV, which makes the least direct gap 3.64 eV, as in HSE06. That is also its band gap.", "The transition across r²SCAN's least direct gap, at Γ, is weak: its Kane energy 2|p|²/m is 0.03 eV, as a mean over polarisations (0.00 along a, 0.02 along b and 0.06 along c). That is summed over the 2 transitions within about 0.03 eV of the lowest. The first transition at that point whose mean Kane energy is 1 eV or more lies 0.77 eV higher.", "Direct absorption that is under 1 per μm, but can still matter in a thick piece, begins at the least direct gap of 3.64 eV.", "Some polarisation reaches 1 per μm at 4.30 eV, and at 4.61 eV all of them do, a spread of 0.31 eV. By axis, it is first reached at 4.30 eV along a, 4.61 eV along b and 4.30 eV along c.", "Up to 11 eV, the mean ε₂, smoothed by 0.1 eV, has a peak of 9.0 at 6.5 eV.", "Spin–orbit coupling, which is left out, narrows the least direct gap by 0.26 eV, and may move the onsets by as much.", "The remaining notes are on the crystal's structure and ground state.", "The ground state's band edges weren't searched for again with spin–orbit coupling, so its gap with that may be too wide.", "Without spin–orbit coupling, a wide gap in r²SCAN of an oxide of Bi is typically within about 10% of the measured edge of absorption."]}, "run_times": {"this_property": ["HSE06 single point with band energies (36 atoms, 18 k-points, bands at 4 k-points): 62 s on 16 vCPUs (AMD EPYC).", "r²SCAN single point with independent-particle optics (36 atoms, 32 k-points, 16-point k-mesh for the optics, 286 bands, k·p interpolation between the k-points): 3.8 min on 4 vCPUs (Intel Xeon).", "r²SCAN single point with independent-particle optics (36 atoms, 32 k-points, 1 k-point for the optics, 76 empty bands): 90 s on 4 vCPUs (Intel Xeon).", "Together these used 38 vCPU-minutes."]}}